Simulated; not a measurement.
{"formula": "Sr3Pd4Zn2", "space_group": "C2/m", "property": "orbital make-up of the electronic states", "method": {"name": "r²SCAN, with Löwdin's projections of the states", "program": "our DFT code", "known_error": "In our tests on 61 crystals, our DFT code and VASP agreed within 0.05 eV on a centre and 1 point on a share nine times in ten, but another choice of orbitals often changes a share by 10 to 60% of itself, and typically moves a centre by 0.1 eV, or by 0.3 for an early metal's d and 0.7 for a metal's p."}, "notes": ["Our DFT code projects the states on free atoms' orbitals, made orthogonal by Löwdin's method, and our own script averages over energy, so counts and shares are approximate.", "A shell's centre is the mean energy of the middle 80% of its filled states, over all its element's atoms, and its marks are the means around their 10% and 90% points. Its count includes its share of the bonds, so a formally empty shell has one too.", "In our tests against measurement (in arXiv:1505.05245 and arXiv:2007.11150), r²SCAN put the d states of Zn and Cd 1.6 to 3.2 eV too high.", "Energies are from the Fermi level, and states are counted down to −12 eV, or −17 for Zn 3d. A shell may have gaps between its marks, so its centre is a mean and needn't be a level. Weight in a distant band can pull a mark far out, and the centre too.", "Densities of states are of both spins, and are converged to about 5%, except beside narrow peaks and in dips. Those at the Fermi level are averaged over about 0.1 eV, so beside a steep edge they take in its tail.", "The empty d shell of Sr is projected on for the shares, and not for the counts.", "The d shell of Sr is wide enough to take in part of the neighbours' states, so its weight at the Fermi level can be too high."], "caution": "Some of these results are doubtful; see the notes after them.", "values": {"filled_shells": {"Pd 4d": {"electrons_per_atom": 9.7, "centre_eV": -2.67, "lower_mark_eV": -3.6, "upper_mark_eV": -1.7}, "Zn 3d": {"electrons_per_atom": 10.0, "centre_eV": -7.22, "lower_mark_eV": -7.3, "upper_mark_eV": -7.1}}, "states_at_the_fermi_level_per_eV_per_atom": 0.33, "mean_states_per_eV_per_atom_in_ranges_from_the_fermi_level": {"−1.5 to 0 eV": 0.39, "−0.3 to 0 eV": 0.36, "0 to 0.3 eV": 0.34, "0 to 1.5 eV": 0.46}, "shares_at_the_fermi_level_percent": {"Sr 4d": 36, "Pd 4d": 18, "the rest": 46}, "states_at_the_fermi_level_per_eV_per_atom_of_its_element": {"Sr 4d": 0.36, "Pd 4d": 0.13, "Zn 3d": 0.006}}, "structure": {"cell": {"a": 11.107, "b": 4.454, "c": 8.745, "beta": 108.69}, "sites": [["Sr", "2a", 0, 0, 0], ["Sr", "4i", 0.3693, 0, 0.3029], ["Pd", "4i", 0.1011, 0, 0.4279], ["Pd", "4i", 0.2804, 0, 0.9274], ["Zn", "4i", 0.3278, 0, 0.6626]], "relaxed_in": "r²SCAN", "starting_structure": "a calculated one from the Alexandria database"}, "ground_state": {"method": "r²SCAN", "program": "our DFT code", "energy_above_hull_meV_per_atom": 48, "magnetic_order": "none"}, "notes_on_the_results": {"notes": ["Within 1.5 eV of the Fermi level the density of states, per eV and atom and averaged over about 0.1 eV, is highest (0.72) at +1.35 eV. Within 1.5 eV of the Fermi level it is lowest (0.23) at −0.80 eV.", "The rest of the states lies in shells that aren't named, such as most elements' outer s, or in no orbital, as between the atoms. At the Fermi level it is so large that the named shells are a poor description. Most metals' empty p shells aren't projected on, so their neighbours' counts and shares take in part of that weight.", "The remaining notes are on the crystal's structure and ground state.", "Another structure of this formula, one from Alexandria in space group C2/m too but with its atoms arranged differently, lies 39 meV per atom below the crystal."]}, "run_times": {"this_property": ["Our DFT code, r²SCAN single point with density of states, 2 runs (9 atoms, 405 k-points, 2,048-point k-mesh for the density of states): 32 to 37 s each on 16 vCPUs (AMD EPYC).", "Of these, the runs added for the analysis of the shells (methods run: r²SCAN) used 9.9 vCPU-minutes.", "Of these, the runs added for the analysis of the Fermi level (methods run: r²SCAN) used 8.5 vCPU-minutes.", "A calculation may also rest on runs that weren't added for it."]}}